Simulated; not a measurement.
{"formula": "Y4RhAl12", "space_group": "Im-3m", "property": "Bader charges", "method": {"name": "r²SCAN, with Bader's analysis of the density", "program": "our DFT code", "known_error": "In our tests on over 100 crystals, our DFT code's and VASP's mean charges of an element differed by 0.01 e in the median, and by about 0.3 e at most, in perchlorates, where our DFT code's match a calculation with all the electrons."}, "notes": ["Sites are numbered by element in the order of the structure's list, and are given only where an element's atoms differ by 0.05 e or more.", "A Bader charge is not an oxidation state: in a salt it's usually smaller, and in an alloy it also counts how the atoms share the space.", "Our own script averages the atoms' charges, and gives any maximum of the density on a bond between two like atoms of a non-metal or metalloid to those atoms.", "Electrons between the atoms, as in an electride, count as an atom's unless the density has a maximum there."], "values": {"mean_charges_e": {"Y": 1.38, "Rh": -3.56, "Al": -0.16}, "charges_of_unlike_sites_e": {"Al1": -0.42, "Al2": 0.1}, "mean_basin_volumes_Å3": {"Y": 15.9, "Rh": 33.5, "Al": 18.5}}, "structure": {"cell": {"a": 8.605}, "sites": [["Y", "8c", 0.25, 0.25, 0.25], ["Rh", "2a", 0, 0, 0], ["Al", "12d", 0.25, 0, 0.5], ["Al", "12e", 0.2862, 0, 0]], "relaxed_in": "r²SCAN", "starting_structure": "a calculated one from the Alexandria database"}, "ground_state": {"method": "r²SCAN", "program": "our DFT code", "energy_above_hull_meV_per_atom": 21, "magnetic_order": "none"}, "run_times": {"this_property": ["Our DFT code, r²SCAN single point with Bader charges (17 atoms, 7×7×7 k-mesh): 23 s on 4 vCPUs (AMD EPYC)."]}}